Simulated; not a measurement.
{"formula": "LiCdRuF6", "space_group": "P-31c", "property": "orbital make-up of the electronic states", "method": {"name": "r²SCAN, with Löwdin's projections of the states", "program": "our DFT code", "known_error": "In our tests on 61 crystals, our DFT code and VASP agreed within 0.05 eV on a centre and 1 point on a share nine times in ten, but another choice of orbitals often changes a share by 10 to 60% of itself, and typically moves a centre by 0.1 eV, or by 0.3 for an early metal's d and 0.7 for a metal's p."}, "notes": ["Our DFT code projects the states on free atoms' orbitals, made orthogonal by Löwdin's method, and our own script averages over energy, so counts and shares are approximate.", "A shell's centre is the mean energy of the middle 80% of its filled states, over all its element's atoms, and its marks are the means around their 10% and 90% points. Its count includes its share of the bonds, so a formally empty shell has one too.", "What a shell has below the lowest energy that is counted, as in the 2s bands of N, O and F, is left out, so its count can be short.", "In our tests against measurement (in arXiv:1505.05245 and arXiv:2007.11150), r²SCAN put the d states of Zn and Cd 1.6 to 3.2 eV too high.", "Energies are from the valence-band top, and states are counted down to −12 eV, or −17 for Cd 4d. A shell may have gaps between its marks, so its centre is a mean and needn't be a level. Weight in a distant band can pull a mark far out, and the centre too.", "The shares of the highest filled and the lowest empty state are means over any states that are degenerate with them. Those within 0.3 eV can differ, since a flatter band nearby can outweigh that state.", "The rest of the states lies in shells that aren't named, such as most elements' outer s, or in no orbital, as between the atoms. Most metals' empty p shells aren't projected on, so their neighbours' counts and shares take in part of that weight.", "The remaining notes are on the crystal's structure and ground state.", "r²SCAN can choose the wrong magnetic order, or give one to a crystal that really has none."], "caution": "The crystal's structure or ground state is in some doubt; see the notes after the results.", "structure": {"cell": {"a": 5.193, "c": 9.572}, "sites": [["Li", "2c", "1/3", "2/3", 0.25], ["Cd", "2b", 0, 0, 0], ["Ru", "2d", "2/3", "1/3", 0.25], ["F", "12i", 0.0021, 0.3506, 0.6367]], "relaxed_in": "r²SCAN", "starting_structure": "a calculated one from the Alexandria database"}, "values": {"filled_shells": {"Cd 4d": {"electrons_per_atom": 10.0, "centre_eV": -7.92, "lower_mark_eV": -8.7, "upper_mark_eV": -5.2}, "Ru 4d": {"electrons_per_atom": 6.0, "centre_eV": -2.34, "lower_mark_eV": -7.0, "upper_mark_eV": -0.1}, "F 2p": {"electrons_per_atom": 5.7, "centre_eV": -5.38, "lower_mark_eV": -7.3, "upper_mark_eV": -4.0}}, "shares_within_0.3_eV_of_the_valence_band_top_percent": {"Ru 4d": 80, "F 2p": 18, "the rest": 2}, "shares_within_0.3_eV_of_the_conduction_band_bottom_percent": {"Ru 4d": 85, "F 2p": 14, "the rest": 1}, "shares_of_the_highest_filled_state_percent": {"Ru 4d": 79, "F 2p": 20, "Cd 4d": 1, "the rest": 1}, "shares_of_the_lowest_empty_state_percent": {"Ru 4d": 85, "F 2p": 12, "the rest": 2}, "other_spins_edge_below_the_valence_band_top_eV": 0.4, "other_spins_edge_above_the_conduction_band_bottom_eV": 1.2, "top_and_bottom_have_opposite_spins": false}, "ground_state": {"method": "r²SCAN", "program": "our DFT code", "energy_above_hull_meV_per_atom": 30, "magnetic_order": "ferromagnetic", "kind_of_order_is_decided_in_this_method": false}, "notes_on_the_results": {"notes": ["The remaining notes are on the crystal's structure and ground state.", "The magnetic order is undecided, since the lowest states are too close to rank with confidence.", "Without a U, the gap in r²SCAN of a compound with moments on an open d shell can be several times too narrow.", "The ground state leaves out spin–orbit coupling, which is strong on Ru, and can change or remove the moments, and with them the order and any gap."]}, "run_times": {"this_property": ["Our DFT code, r²SCAN single point with density of states (18 atoms, 147 k-points, 1,014-point k-mesh for the density of states, spin-polarised): 43 s on 16 vCPUs (Intel Xeon)."]}}